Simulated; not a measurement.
{"formula": "CuHfF6", "space_group": "C2/m", "property": "phonon spectrum", "method": {"name": "harmonic phonons by finite displacements in r²SCAN", "program": "Our DFT code for the forces and phonopy 4.13 for the dynamical matrices, with our own scripts for the force constants, their interpolation and the sums", "known_error": "In our tests of r²SCAN, 11 of 136 crystals with a measured structure had an imaginary mode, and in 7 crystals whose lowest mode was at 20i to 73i cm⁻¹, VASP's lay within 9 cm⁻¹ of it. Those tests had phonopy's usual interpolation, and not this one, which hasn't been tested against measurement. It's least sure for the softest sound waves, which it can make too stiff or too soft, above all in layers, chains or molecules."}, "notes": ["The force constants are from frozen waves at 8 distinct wavevectors, on a superlattice that is at least 11 Å across.", "Its magnetic state has less symmetry than its space group, as has any distortion that comes with it, which can split modes, and where it makes two kinds of one named point, the softer is listed.", "The LO–TO splitting is from Born charges and ε∞ found by perturbation theory in our DFT code with PBEsol+U, on the crystal as relaxed in PBEsol+U, with a U of 7 eV on Cu, so the longitudinal modes and the highest frequency are less sure than the rest.", "The zone's boundary is listed only where a wave doubles the cell.", "A negative frequency is an imaginary one.", "Wavevectors q are in the reciprocal axes of the conventional cell. After ≡ comes the shortest equivalent one.", "The values leave out spin–orbit coupling.", "The remaining notes are on the crystal's structure and ground state.", "r²SCAN can choose the wrong magnetic order, or give one to a crystal that really has none."], "caution": "Some of these results are doubtful; see the notes after them.", "structure": {"cell": {"a": 7.728, "b": 7.902, "c": 5.583, "beta": 132.77}, "sites": [["Cu", "2a", 0, 0, 0], ["Hf", "2b", 0, 0.5, 0], ["F", "4g", 0, 0.2459, 0], ["F", "4i", 0.2003, 0, 0.9131], ["F", "4i", 0.3095, 0, 0.5248]], "relaxed_in": "r²SCAN", "starting_structure": "a calculated one, made by putting other elements into a structure from the Materials Project or the Crystallography Open Database and relaxing it with the learned potential PET-OMat"}, "values": {"has_imaginary_modes": true, "most_imaginary_frequency_cm-1": -47, "most_imaginary_at": "q = (1/2, 1/2, 0)", "highest_frequency_cm-1": 673, "optical_frequencies_at_gamma_cm-1": [-38, -30, 101, 123, 125, 151, 169, 185, 192, 200, 233, 251, 258, 272, 298, 404, 501, 514, 518, 518, 673], "frequencies_at_zone_boundary_cm-1": {"q = (1/2, 1/2, 0)": [-47, 67, 80, 90, 104, 125, 135, 145, 152, 153, 187, 207, 218, 224, 240, 248, 272, 278, 337, 476, 537, 553, 637, 663], "q = (1/2, 1/2, 1/2)": [-46, 71, 74, 94, 98, 110, 124, 147, 171, 173, 187, 198, 209, 220, 228, 241, 260, 299, 335, 484, 535, 552, 639, 663], "q = (0, 0, 1/2)": [-40, 35, 36, 87, 113, 120, 136, 138, 145, 173, 190, 191, 199, 212, 242, 262, 280, 318, 412, 515, 517, 518, 600, 655], "q = (1, 0, 1/2)": [-33, 54, 55, 77, 122, 135, 135, 162, 163, 173, 175, 176, 182, 211, 239, 242, 291, 331, 451, 509, 515, 517, 611, 639], "q = (1, 0, 0) ≡ (0, 1, 0)": [51, 55, 75, 104, 106, 119, 144, 147, 162, 167, 180, 183, 197, 206, 217, 255, 308, 312, 504, 504, 516, 517, 596, 637]}, "dispersion_cm-1": {"(ζ, 0, 0)": {"ζ = 0": [-38, -30, 0, 0, 0, 101, 125, 126, 154, 171, 192, 200, 233, 243, 251, 258, 272, 302, 404, 506, 514, 518, 622, 673], "ζ = 1/4*": [-14, 27, 38, 42, 56, 108, 129, 141, 151, 169, 191, 193, 229, 240, 250, 254, 280, 290, 397, 489, 515, 529, 625, 669], "ζ = 1/2*": [48, 59, 68, 93, 106, 115, 129, 138, 148, 175, 188, 189, 219, 229, 233, 259, 276, 294, 405, 481, 511, 539, 631, 654], "ζ = 3/4*": [65, 68, 78, 91, 111, 129, 136, 143, 146, 178, 182, 191, 204, 211, 213, 257, 296, 307, 457, 490, 514, 533, 622, 635], "ζ = 1": [51, 55, 75, 104, 106, 119, 144, 147, 162, 167, 180, 183, 197, 206, 217, 255, 308, 312, 504, 504, 516, 517, 596, 637]}, "(0, ζ, 0)": {"ζ = 0": [-38, -30, 0, 0, 0, 101, 123, 134, 151, 169, 185, 200, 233, 235, 251, 258, 276, 299, 404, 501, 514, 518, 635, 673], "ζ = 1/4*": [-6, 14, 30, 32, 43, 106, 125, 136, 151, 169, 185, 199, 227, 232, 252, 253, 270, 301, 402, 502, 513, 517, 637, 673], "ζ = 1/2*": [30, 38, 68, 76, 85, 117, 128, 143, 153, 169, 182, 196, 199, 228, 240, 253, 275, 304, 416, 502, 513, 517, 635, 666], "ζ = 3/4*": [45, 50, 86, 94, 110, 121, 129, 147, 158, 172, 177, 178, 196, 218, 224, 255, 299, 307, 464, 503, 514, 516, 620, 646], "ζ = 1": [51, 55, 75, 104, 106, 119, 144, 147, 162, 167, 180, 183, 197, 206, 217, 255, 308, 312, 504, 504, 516, 517, 596, 637]}, "(0, 0, ζ)": {"ζ = 0": [-38, -30, 0, 0, 0, 101, 123, 125, 152, 180, 192, 198, 231, 233, 251, 258, 272, 308, 404, 514, 518, 518, 607, 673], "ζ = 1/8*": [-38, 9, 15, 24, 39, 107, 125, 128, 154, 177, 191, 192, 229, 231, 249, 259, 274, 309, 402, 513, 517, 518, 608, 671], "ζ = 1/4*": [-39, 26, 26, 66, 74, 119, 131, 134, 157, 160, 187, 192, 218, 226, 244, 260, 277, 313, 402, 512, 516, 517, 608, 665], "ζ = 3/8*": [-40, 33, 34, 94, 98, 114, 138, 140, 142, 168, 187, 191, 205, 218, 242, 261, 279, 316, 407, 515, 516, 517, 603, 658], "ζ = 1/2": [-40, 35, 36, 87, 113, 120, 136, 138, 145, 173, 190, 191, 199, 212, 242, 262, 280, 318, 412, 515, 517, 518, 600, 655]}}, "density_of_states": {"bin_width_cm-1": 40, "percent_of_modes": [3, 10, 9, 14, 13, 13, 7, 5, 1, 2, 1, 0, 7, 6, 0, 5, 4], "percent_imaginary": 1.0}, "mean_frequency_cm-1": null, "zero_point_energy_meV_per_atom": null, "vibrational_entropy_J_per_K_mol_atoms": null, "isochoric_heat_capacity_J_per_K_mol_atoms": null}, "ground_state": {"method": "r²SCAN", "program": "our DFT code", "energy_above_hull_meV_per_atom": 47, "magnetic_order": "antiferromagnetic"}, "notes_on_the_results": {"notes": ["For the interpolation, each force constant, apart from the dipoles' part, which is summed by Ewald's method, is shared among its pair's periodic images, with weights that fall as the seventh power of their distance, and the shares are then adjusted to meet Born and Huang's conditions of rotational invariance and zero stress. That leaves the modes at the superlattice's own wavevectors as they were calculated.", "There are imaginary modes at 7 of the 8 wavevectors that were calculated. The lowest calculated mode is 47i cm⁻¹ at q = (1/2, 1/2, 0). It has 68% of its kinetic energy on F and 32% on Hf. F moves furthest. So the crystal would distort at 0 K, unless zero-point motion prevents it. Heat can make such a structure stable, which harmonic phonons can't show.", "The optical frequencies at Γ are without the shift of the longitudinal modes, which takes none above the highest.", "The sums over the modes don't count as values, since they need every mode to be real. With every imaginary mode, which is 1.0% of all, taken as a real one of the same size, the sums over the zone give a mean frequency of 256 cm⁻¹, a zero-point energy of 47.6 meV per atom, and at 298 K an entropy of 28.7 and a heat capacity of 21.3 J/(K·mol of atoms). The lowest gap in the spectrum runs from 553 to 596 cm⁻¹.", "The forces are those of its calculated antiferromagnetic order at 0 K.", "The dispersion's lines are in the reciprocal axes of the conventional cell, and run from Γ up to the wave that doubles the primitive cell. A point with * is interpolated, which is least sure for the lowest branches, and can make a real mode imaginary, or an imaginary one real. At ζ = 0 the longitudinal modes have their shift for that direction. The moments make some equivalent directions unlike. Each line is only one of those, and its indices don't say which.", "The remaining notes are on the crystal's structure and ground state.", "Started from a learned potential's guess instead, DFT relaxes the crystal into another form, with space group P-1 and 14.12 Å³ per atom, which is 6 meV per atom lower, and which the energy above the hull doesn't count.", "Without a U, the gap in r²SCAN of a compound with moments on an open d shell can be several times too narrow."]}, "run_times": {"this_property": ["Our DFT code, r²SCAN single point, 124 runs (spin-polarised): from 20 s (16 atoms, 96 k-points) to 76 s (32 atoms, 48 k-points) on 16 vCPUs (AMD EPYC), summing to 1.7 h.", "Our DFT code, PBEsol+U single point, 4 runs (16 atoms, spin-polarised): from 12 s (24 k-points, light settings) to 21 s (32 k-points) on 4 vCPUs (AMD EPYC), summing to 66 s.", "Our DFT code, PBEsol+U single point (16 atoms, 168 k-points, spin-polarised): 26 s on 16 vCPUs (AMD EPYC).", "Our DFT code, PBEsol+U search for the lowest filling of the orbitals, 2 runs (16 atoms, 12 k-points, spin-polarised, light settings): 9 to 41 s each on 4 vCPUs (AMD EPYC).", "Our DFT code, PBEsol+U relaxation (16 atoms, 32 k-points, spin-polarised, 11 steps): 30 s on 16 vCPUs (AMD EPYC).", "Our DFT code, PBEsol+U single point with band energies, 2 runs (16 atoms, 168 k-points, spin-polarised): 30 s (bands at 52 k-points) and 33 s (bands at 155 k-points) on 16 vCPUs (AMD EPYC).", "Our DFT code, PBEsol+U DFPT permittivity and Born charges with their ground state (16 atoms, 40 k-points, further k-points of its own for the field's response, spin-polarised): 56 s on 16 vCPUs (AMD EPYC).", "phonopy, phonon spectrum and thermal properties from given force constants (8 atoms): 3 s on 4 vCPUs (AMD EPYC).", "phonopy, phonon spectrum and thermal properties from given force constants (8 atoms): 28 s on 1 vCPU (Intel Xeon).", "phonopy, phonon density of states from given force constants (8 atoms): 12 s on 1 vCPU (Intel Xeon).", "phonopy, phonon dispersion from given force constants (8 atoms): 1 s on 1 vCPU (Intel Xeon).", "Together these used 28 vCPU-hours."]}}